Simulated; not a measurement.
{"formula": "RbKSn2Sb2", "space_group": "P3m1", "property": "effective masses", "method": {"name": "r²SCAN+rVV10 without spin–orbit coupling or phonons, as the bare bands' conductivity masses, averaged over each edge's carriers at 300 K", "program": "The DFT code and BoltzTraP2 26.3.1", "known_error": "In our tests against HSE06 with spin–orbit coupling, r²SCAN's mean masses were 8% off for the electrons of 12 semiconductors and 13% off for the holes of nine, which were mostly too light."}, "notes": ["A carrier's mass is the harmonic mean over directions.", "The distance to the next band is the least at one k-point, among the states within 0.1 eV of the edge.", "Spin–orbit coupling on its heavy atoms can change the masses markedly.", "Coordinates of k are in the reciprocal axes of the conventional cell.", "The remaining notes are on the crystal's structure and ground state.", "Without spin–orbit coupling, a narrow gap in r²SCAN+rVV10 of a compound of Sb, Te, Hg or Tl can be too wide as well as too narrow.", "With spin–orbit coupling a gap in r²SCAN+rVV10 is usually too narrow, so it needn't be nearer the real one than the gap without."], "values": {"electron_mass_mₑ": 0.2, "electron_masses_by_direction_mₑ": {"in the ab plane": 0.17, "along c": 0.33}, "electron_density_of_states_mass_mₑ": 0.27, "effective_density_of_conduction_states_at_300_K_per_cm3": 3.6e+18, "conduction_bottom_at": "Γ", "distance_to_the_next_conduction_band_eV": 0.46, "hole_mass_mₑ": 0.32, "hole_masses_by_direction_mₑ": {"in the ab plane": 1.1, "along c": 0.14}, "hole_density_of_states_mass_mₑ": 0.86, "effective_density_of_valence_states_at_300_K_per_cm3": 2e+19, "valence_top_at": "near k = (0.04, 0.02, 0)", "distance_to_the_next_valence_band_eV": 0.62}, "structure": {"cell": {"a": 4.4, "c": 13.259}, "sites": [["Rb", "1a", 0, 0, 0], ["K", "1b", "1/3", "2/3", 0.5003], ["Sn", "1c", "2/3", "1/3", 0.2091], ["Sn", "1c", "2/3", "1/3", 0.6963], ["Sb", "1a", 0, 0, 0.3158], ["Sb", "1b", "1/3", "2/3", 0.803]], "relaxed_in": "r²SCAN+rVV10", "starting_structure": "a calculated one from the Open Quantum Materials Database"}, "ground_state": {"method": "r²SCAN+rVV10", "program": "dft", "energy_above_hull_meV_per_atom": 0, "magnetic_order": "none"}, "run_times": {"this_property": ["r²SCAN+rVV10 single point with band energies, 2 runs (6 atoms, 144 k-points): 11 s (bands at 1 k-point) and 18 s (bands at 38 k-points) on 4 vCPUs (Intel Xeon).", "r²SCAN+rVV10 single point with band energies, 5 runs (6 atoms, 144 k-points): from 10 s (bands at 254 k-points) to 32 s (bands at 320 k-points) on 16 vCPUs (Intel Xeon), summing to 92 s.", "BoltzTraP2, band interpolation and Boltzmann transport (6 atoms, 3 bands, 651 irreducible k-points): 22 s on 4 vCPUs (AMD EPYC).", "Together these used 28 vCPU-minutes."]}}